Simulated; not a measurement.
{"series": "A molecule breaks one of its bonds on a bare surface (the etchant: ClF₃)", "what_changes": "the surface and its site", "about": "These values are gathered from the members' own records, and the series may have further members that aren't given here. A pair of members is compared in the methods that have both. The methods disagree on it if two put it in opposite orders, each by more than any stated margin, and it's otherwise too close to tell if one is within that margin. Signs are counted likewise. A percentage is null where the mean size is within the margin. Agreement between methods doesn't show that they're right.", "quantities": [{"quantity": "the barrier from the lowest earlier minimum on the surface to the saddle, in eV"}, {"quantity": "the largest rise on the whole way from the reactants to the products, any desorption included, in eV"}, {"quantity": "the saddle's energy from the gas, in eV"}, {"quantity": "the adsorption energy, in eV", "methods_and_checks": ["Plane-wave PAW DFT on slabs in VASP 6.6.1, with no zero-point terms. A learned potential proposed the structures, r²SCAN+rVV10 converged them, and any other method is a single point on those. This sort of step hasn't been checked against measurements. Where 17 saddles from the same search were set against experiments, mostly for small molecules on silicon and metals, r²SCAN+rVV10's energy from the gas was off by 0.38 eV on average (70% of their mean size), and too low in 16. These checks, and any counts of repeated searches, are from calculations in our DFT code, another code. The quickest 26 of 28 steps that were searched afresh in both codes had the same sort of outcome, though in one a search found only a part of the path. Their r²SCAN+rVV10 barriers and other energies differed by a mean 0.018 eV (under 2%), and by at most 0.05 eV but for two reaction energies (0.13 and 0.28 eV), whose searches probably found different products. The other 2 weren't compared. RPBE has no dispersion term, so can put a state that dispersion binds, as it does a large adsorbed molecule, far too high. The methods' agreement is therefore also counted without it."], "members": [{"member": "a free monolayer of MoSe₂", "r²SCAN+rVV10": -0.43, "HSE06-D3(BJ)": -0.34, "rev-vdW-DF2": -0.5, "RPBE": -0.01}, {"member": "a free monolayer of MoS₂, with one top S in 16 missing", "r²SCAN+rVV10": -0.42, "HSE06-D3(BJ)": -0.32, "rev-vdW-DF2": -0.46, "RPBE": 0.04}, {"member": "a free monolayer of WSe₂", "r²SCAN+rVV10": -0.45, "HSE06-D3(BJ)": -0.36, "rev-vdW-DF2": -0.51, "RPBE": -0.01}, {"member": "a free monolayer of WS₂", "r²SCAN+rVV10": -0.37, "HSE06-D3(BJ)": -0.33, "rev-vdW-DF2": -0.4, "RPBE": 0.07}, {"member": "a free monolayer of h-BN", "note": "Its own record lists a doubt.", "r²SCAN+rVV10": -0.42, "HSE06-D3(BJ)": -0.22, "rev-vdW-DF2": -0.44, "RPBE": 0.08}, {"member": "bare In₀.₅Ga₀.₅As(110)", "note": "Its own record lists a doubt.", "r²SCAN+rVV10": -0.17, "HSE06-D3(BJ)": -0.16, "rev-vdW-DF2": -0.16, "RPBE": 0.06}, {"member": "bare amorphous Al₂O₃", "note": "Its own record lists a doubt.", "r²SCAN+rVV10": -1.17, "HSE06-D3(BJ)": -0.93, "rev-vdW-DF2": -1.03, "RPBE": -0.14}, {"member": "bare anatase TiO₂(101)", "r²SCAN+rVV10": -1.22, "rev-vdW-DF2": -1.14, "RPBE": -0.23}, {"member": "bare bixbyite In₂O₃(111)", "note": "Its lowest adsorbed state is an adduct, at -1.51 eV in r²SCAN+rVV10."}, {"member": "bare rutile GeO₂(110)", "note": "Its own record lists a doubt.", "r²SCAN+rVV10": -0.98, "HSE06-D3(BJ)": -0.79, "rev-vdW-DF2": -0.72, "RPBE": 0.1}, {"member": "bare rutile SnO₂(110)", "note": "Its own record lists a doubt.", "r²SCAN+rVV10": -1.14, "HSE06-D3(BJ)": -0.97, "rev-vdW-DF2": -0.87, "RPBE": -0.17}, {"member": "bare wurtzite ZnO(10-10)", "note": "Its lowest adsorbed state is an adduct, at -2.17 eV in r²SCAN+rVV10."}, {"member": "bare β-Ga₂O₃(010)", "r²SCAN+rVV10": -1.37, "HSE06-D3(BJ)": -0.87, "rev-vdW-DF2": -1.15, "RPBE": -0.09}]}, {"quantity": "the reaction energy, in eV"}]}